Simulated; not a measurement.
{"formula": "Sr5Ag2Zn", "space_group": "I4/mcm", "property": "surface energy and work function", "of": {"face": "(0 0 1)", "terminations": ["Zn, with 2 Sr at 1.69 Å beneath it as cut", "2 Sr, with SrAg2 at 2.29 Å beneath it as cut"]}, "method": {"name": "r²SCAN on a slab", "program": "dft", "known_error": "In our r²SCAN tests on four faces of Fe and Ni, work functions were 0.25 to 1.0 eV too low, and Fe's mean surface energy matched measurement; other magnets' are untested."}, "notes": ["The slab was started in the crystal's magnetic order, and no other was tried at the face.", "The surface stress is rough: in our test on one face of a metal, it went from 0.8 to 1.9 N/m with the mesh and the thickness.", "The cut breaks 13.8 Sr–Zn (3.58 to 3.98 Å) and 5.5 Sr–Sr (3.89 Å) bonds per nm², for the two new faces together.", "The slab's two sides differ, so its energy and stress are their means, and any pair of numbers is in the order of the terminations.", "The slab is bare and stoichiometric. A learned potential (PET-OMat) chose its cut and starting positions, from which r²SCAN relaxed it, with its middle held. A reconstruction may have been missed, and no other thickness was tried."], "caution": "The crystal's structure or ground state is in some doubt; see the notes after the results.", "values": {"mean_surface_energy_J_per_m2": 0.47, "work_function_eV": [3.18, 2.63], "mean_tensile_surface_stress_averaged_over_directions_N_per_m": -0.3, "outer_atoms_move_out_from_slab_middle_A": [{"Zn": -0.85}, {"Sr": -0.01}]}, "structure": {"cell": {"a": 8.498, "c": 15.936}, "sites": [["Sr", "4c", 0, 0, 0], ["Sr", "16l", 0.1706, 0.6706, 0.1437], ["Ag", "8h", 0.3807, 0.8807, 0], ["Zn", "4a", 0, 0, 0.25]], "relaxed_in": "r²SCAN", "starting_structure": "a calculated one from the Alexandria database", "slab": {"atoms": 32, "thickness_A": 15.9, "surface_cell": {"a": 8.5, "b": 8.5, "gamma": 90.0}}}, "ground_state": {"method": "r²SCAN", "program": "dft", "energy_above_hull_meV_per_atom": 3, "magnetic_order": "ferrimagnetic", "kind_of_order_is_decided_in_this_method": false}, "notes_on_the_results": {"notes": ["Another cut of this face gives 0.46 J/m².", "The remaining notes are on the crystal's structure and ground state.", "The magnetic order is undecided, since a rougher run with opposed spins, which are slight within the atomic spheres, ended near or below parallel spins and wasn't followed up. DFT often gives a metal weak moments that the real one lacks, so this one's may not be real."]}, "run_times": {"this_property": ["The learned potential PET-OMat, first guess at the structure, which DFT may not use (16 atoms): 6 s on 4 vCPUs (Intel Xeon).", "The learned potential PET-OMat, screening and relaxations of candidate slabs, 3 runs (at most 96 atoms): from 61 s (1 face) to 5.1 min (13 faces) on 16 vCPUs, summing to 7.2 min.", "r²SCAN relaxation in a fixed cell, 7 runs (spin-polarised, cell with vacuum): from 1.7 min (32 atoms, 25 k-points, 6 steps) to 24 min (64 atoms, 12 k-points, 9 steps) on 16 vCPUs, summing to 54 min.", "r²SCAN single point, 9 runs (spin-polarised): from 2.1 min (16 atoms, 396 k-points) to 26 min (64 atoms, 24 k-points, cell with vacuum) on 16 vCPUs, summing to 72 min.", "Together these used 35 vCPU-hours.", "These runs were for 6 cuts of its faces together."]}}